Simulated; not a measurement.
{"material": "La₀.₅Bi₀.₅Al₀.₅Lu₀.₅O₃/BaTiO₃ on BaTiO₃(001)", "family": "junctions of perovskite oxides", "design": {"substrate": "BaTiO3", "face": "001", "first": "La0.5Bi0.5Al0.5Lu0.5O3", "second": "BaTiO3"}, "junction": "La₀.₅Bi₀.₅Al₀.₅Lu₀.₅O₃/BaTiO₃ on BaTiO₃(001)", "structure": "perovskite", "substrate": "BaTiO₃", "face": "(001)", "method": {"program": "dft", "version": "0.2.0 for most permittivities and relaxations of superlattices", "settings": "PAW at 520 eV. Each layer is relaxed in r²SCAN as a strained bulk crystal. Its band edges are those of a dielectric-dependent hybrid, which is PBE0 with its share of exact exchange set once to the inverse of the layer's electronic permittivity in r²SCAN. r²SCAN adds the shifts from a finer k-mesh and from spin–orbit coupling. The potentials at the atoms of an r²SCAN superlattice line up the two layers, whose middles are held while the interfaces relax, and the barriers are the mean of its two interfaces'."}, "check_against_measurements": {"summary": "The barrier for holes was compared with five measured junctions (Schafranek et al., 2011; Treske et al., 2015; Baniecki et al., 2017; Kim et al., 2019; Hoffmann et al., 2026), which are too few for a verdict. Two of the five are photoemission values that their authors think 0.3 and 0.4 eV too small, and two more junctions were left out since laboratories disagree. Its mean error was 0.58 eV in a value, more than the measured values' mean size of 0.34 eV, and 0.43 eV in a change between two junctions, which beats predicting no change (0.73 eV) only through one of the five. Two barriers calculated as 1.1 eV were measured as 0.16 and 0.30 eV, and one calculated as −0.54 eV as 0.15 eV. HSE06, which hadn't been chosen beforehand, did better on the same five, with 0.37 eV in a value and 0.16 eV in a change. The barrier for electrons did worse than predicting no change, with a mean error of 1.2 eV on six junctions, whose values were derived from valence offsets and gaps, or from tunnelling fits that their authors call underestimates (Kim et al., 2017 and 2019; Cho et al., 2021). Alloys and the gaps are unchecked.", "properties": {"barrier for holes": {"bar": "missed, with too few cases, an error in a change of 0.43 eV, against a bar of 0.35 and 0.73 for predicting no change, and an error in a value of 0.58 eV, against a bar of 0.17", "least_change_taken_as_resolved": "0.75 eV"}}, "failed": {"barrier for electrons": "an error in a change of 0.83 eV, against a bar of 0.13 and 0.27 for predicting no change"}}, "warnings": "An alloy is one small ordered cell, the interfaces are undoped, and the atoms don't vibrate. Whether a layer could be grown, or would relax its strain, separate or take another structure, is untested. Each bulk layer keeps a centre of inversion, so a ferroelectric is calculated unpolarised. The superlattice's free planes can polarise. In five junctions with a titanate, barring their moves in the plane changed the r²SCAN line-up by up to 0.05 eV. Relaxed in the DFT code's r²SCAN, eleven alloys' lattice constants lay from 0.1% below to 0.8% above the interpolated ones, so an alloy's strains can be out by that much. Two B cations in equal amounts are in rock-salt order, whose gap may be far from a random alloy's. The layers share an AO plane at one interface and a BO₂ plane at the other, and the barriers are the mean of the two. Those planes leave no charge even where the cations' valences differ, so any electron gas is left out.", "definitions": "The barrier for electrons is the second layer's conduction edge less the first's, and that for holes is the first's valence edge less the second's. Of the four methods, the last is the result, and the only one that the check against measurements speaks of. The substrate only sets the lattice in the plane. Strain is positive under tension, against a lattice that in an alloy is interpolated linearly between calculated ones.", "barriers_from_the_first_layer_into_the_second_eV": {"r²SCAN": {"electrons": -1.901, "holes": 0.688}, "HSE06": {"electrons": -1.723, "holes": 0.883}, "dielectric-dependent hybrid": {"electrons": -1.843, "holes": 0.681}, "that hybrid with spin–orbit coupling": {"electrons": -1.187, "holes": 0.681}}, "calculated_alignment": "staggered (type II)", "layers": [{"material": "La₀.₅Bi₀.₅Al₀.₅Lu₀.₅O₃", "is_an_ordered_model_of_an_alloy": true, "strains_along_the_cell_vectors_in_the_plane_percent": [0.37, 0.37], "principal_strains_in_the_plane_percent": [0.37, 0.37], "strain_along_the_growth_percent": 0.19, "mean_bonds_A": {"Al–O": 1.941, "Lu–O": 2.197}, "mean_B_O_B_angles_degrees": {"in the plane": 149.5, "across the plane": 149.5}, "electronic_permittivity_r2scan": 5.15, "share_of_exact_exchange": 0.194, "orbitals_of_the_edges_r2scan": {"valence": {"O 2p": 0.807, "Lu 4f": 0.015, "La 4f": 0.008, "Bi 6s": 0.149, "Bi 6p": 0.006}, "conduction": {"O 2s": 0.06, "O 2p": 0.15, "Al 3s": 0.006, "Al 3p": 0.011, "Lu 5d": 0.065, "La 5d": 0.051, "La 4f": 0.019, "Bi 6p": 0.628}}, "gap_eV": {"r²SCAN": 3.386, "HSE06": 4.062, "dielectric-dependent hybrid": 4.365, "that hybrid with spin–orbit coupling": 3.693}, "structure_before_relaxing_A": {"symbols": ["O", "O", "O", "O", "O", "O", "O", "O", "O", "O", "O", "O", "Al", "Lu", "Lu", "Al", "La", "Bi", "La", "Bi"], "cell": [[5.649, 0.0, 0.0], [0.0, 5.649, 0.0], [0.0, 0.0, 7.941234]], "positions": [[1.271025, 1.553475, -0.198536], [4.095525, 1.271025, 0.198536], [1.553475, 4.377975, -0.198536], [4.377975, 4.095525, 0.198536], [0.282443, 0.0, 1.985309], [2.542057, 2.8245, 1.985309], [1.271025, 1.553475, 4.169153], [4.095525, 1.271025, 3.772081], [1.553475, 4.377975, 4.169153], [4.377975, 4.095525, 3.772081], [-0.282443, 0.0, 5.955926], [3.106943, 2.8245, 5.955926], [0.0, 0.0, 0.0], [2.8245, 2.8245, 0.0], [0.0, 0.0, 3.970617], [2.8245, 2.8245, 3.970617], [2.8245, 0.0, 1.985309], [0.0, 2.8245, 1.985309], [2.8245, 0.0, 5.955926], [0.0, 2.8245, 5.955926]]}, "structure_after_relaxing_A": {"symbols": ["O", "O", "O", "O", "O", "O", "O", "O", "O", "O", "O", "O", "Al", "Lu", "Lu", "Al", "La", "Bi", "La", "Bi"], "cell": [[5.649, 0.0, 0.0], [0.0, 5.649, 0.0], [0.020634, 0.050211, 7.974499]], "positions": [[1.054299, 1.657253, 7.564383], [4.05506, 1.05187, 0.320312], [1.614574, 4.647341, 7.654187], [4.615335, 4.041958, 0.410116], [0.484423, 0.171798, 1.856771], [2.26129, 2.934361, 2.122398], [1.286004, 1.76935, 4.448214], [3.855945, 1.242921, 3.661919], [1.813689, 4.45629, 4.31258], [4.38363, 3.929861, 3.526285], [5.185211, -0.121587, 6.117728], [3.408344, 2.76485, 5.852101], [0.0, 0.0, 0.0], [2.8245, 2.8245, 0.0], [0.010317, 0.025105, 3.987249], [2.834817, 2.849605, 3.987249], [2.863889, -0.191432, 2.008064], [-0.048599, 2.647143, 1.967614], [2.805746, 0.241643, 5.966435], [0.069234, 3.052067, 6.006885]]}}, {"material": "BaTiO₃", "is_an_ordered_model_of_an_alloy": false, "strains_along_the_cell_vectors_in_the_plane_percent": [0.0, 0.0], "principal_strains_in_the_plane_percent": [0.0, 0.0], "strain_along_the_growth_percent": -0.01, "mean_bonds_A": {"Ti–O": 1.997}, "mean_B_O_B_angles_degrees": {"in the plane": 180.0, "across the plane": 180.0}, "electronic_permittivity_r2scan": 6.04, "share_of_exact_exchange": 0.165, "orbitals_of_the_edges_r2scan": {"valence": {"O 2p": 1.0}, "conduction": {"Ti 3d": 1.0}}, "gap_eV": {"r²SCAN": 2.173, "HSE06": 3.222, "dielectric-dependent hybrid": 3.203, "that hybrid with spin–orbit coupling": 3.187}, "structure_before_relaxing_A": {"symbols": ["O", "O", "O", "O", "O", "O", "O", "O", "O", "O", "O", "O", "Ti", "Ti", "Ti", "Ti", "Ba", "Ba", "Ba", "Ba"], "cell": [[5.649, 0.0, 0.0], [0.0, 5.649, 0.0], [0.0, 0.0, 7.988]], "positions": [[1.271025, 1.553475, -0.199722], [4.095525, 1.271025, 0.199722], [1.553475, 4.377975, -0.199722], [4.377975, 4.095525, 0.199722], [0.282418, 0.0, 1.997], [2.542082, 2.8245, 1.997], [1.271025, 1.553475, 4.193722], [4.095525, 1.271025, 3.794278], [1.553475, 4.377975, 4.193722], [4.377975, 4.095525, 3.794278], [-0.282418, 0.0, 5.991], [3.106918, 2.8245, 5.991], [0.0, 0.0, 0.0], [2.8245, 2.8245, 0.0], [0.0, 0.0, 3.994], [2.8245, 2.8245, 3.994], [2.8245, 0.0, 1.997], [0.0, 2.8245, 1.997], [2.8245, 0.0, 5.991], [0.0, 2.8245, 5.991]]}, "structure_after_relaxing_A": {"symbols": ["O", "O", "O", "O", "O", "O", "O", "O", "O", "O", "O", "O", "Ti", "Ti", "Ti", "Ti", "Ba", "Ba", "Ba", "Ba"], "cell": [[5.649, 0.0, 0.0], [0.0, 5.649, 0.0], [0.0, 0.0, 7.987592]], "positions": [[1.412402, 1.412211, 7.987475], [4.236902, 1.412289, 0.000116], [1.412098, 4.236711, 7.987475], [4.236598, 4.236789, 0.000116], [0.000198, -4.3e-05, 1.996898], [2.824302, 2.824457, 1.996898], [1.412402, 1.412211, 3.993912], [4.236902, 1.412289, 3.99368], [1.412098, 4.236711, 3.993912], [4.236598, 4.236789, 3.99368], [5.648802, 4.3e-05, 5.990694], [2.824698, 2.824543, 5.990694], [0.0, 0.0, -0.0], [2.8245, 2.8245, -0.0], [-0.0, 0.0, 3.993796], [2.8245, 2.8245, 3.993796], [2.824537, -9e-06, 1.996898], [-3.7e-05, 2.824491, 1.996898], [2.824463, 9e-06, 5.990694], [3.7e-05, 2.824509, 5.990694]]}}], "superlattice": {"thicknesses_A": {"BaTiO₃": 22.0, "La₀.₅Bi₀.₅Al₀.₅Lu₀.₅O₃": 25.9}, "atoms_held": [1, 3, 6, 8, 11, 14, 17, 20, 23, 26, 29, 31, 34, 36, 39, 42, 45, 48, 51, 53, 56, 59, 63, 66, 70, 73, 76, 79, 82, 85, 89, 92, 95, 98, 102, 105, 108, 111, 115, 118], "structure_before_relaxing_A": {"symbols": ["O", "O", "O", "O", "O", "O", "O", "O", "O", "O", "O", "O", "O", "O", "O", "O", "O", "O", "O", "O", "O", "O", "O", "O", "O", "O", "O", "O", "O", "O", "O", "O", "O", "Ti", "Ti", "Ti", "Ti", "Ti", "Ti", "Ti", "Ti", "Ti", "Ti", "Ti", "Ba", "Ba", "Ba", "Ba", "Ba", "Ba", "Ba", "Ba", "Ba", "Ba", "Ba", "O", "O", "O", "O", "O", "O", "O", "O", "O", "O", "O", "O", "O", "O", "O", "O", "O", "O", "O", "O", "O", "O", "O", "O", "O", "O", "O", "O", "O", "O", "O", "O", "O", "O", "O", "O", "O", "O", "O", "Al", "Al", "Al", "Lu", "Lu", "Lu", "Lu", "Lu", "Lu", "Lu", "Al", "Al", "Al", "La", "La", "La", "Bi", "Bi", "Bi", "La", "La", "La", "La", "Bi", "Bi", "Bi"], "cell": [[5.649, 0.0, 0.0], [0.0, 5.649, 0.0], [0.06706, 0.163186, 47.883]], "positions": [[1.479463, 1.575397, 47.882883], [1.412402, 1.412211, 7.987475], [1.412402, 1.412211, 15.975067], [4.236902, 1.412289, 7.987708], [4.236902, 1.412289, 15.9753], [1.479159, 4.399897, 47.882883], [1.412098, 4.236711, 7.987475], [1.412098, 4.236711, 15.975067], [4.236598, 4.236789, 7.987708], [4.236598, 4.236789, 15.9753], [5.649198, 5.648957, 1.996898], [5.649198, 5.648957, 9.98449], [5.649198, 5.648957, 17.972082], [2.824302, 2.824457, 1.996898], [2.824302, 2.824457, 9.98449], [2.824302, 2.824457, 17.972082], [1.412402, 1.412211, 3.993912], [1.412402, 1.412211, 11.981504], [1.412402, 1.412211, 19.969096], [4.236902, 1.412289, 3.99368], [4.236902, 1.412289, 11.981272], [4.236902, 1.412289, 19.968864], [1.412098, 4.236711, 3.993912], [1.412098, 4.236711, 11.981504], [1.412098, 4.236711, 19.969096], [4.236598, 4.236789, 3.99368], [4.236598, 4.236789, 11.981272], [4.236598, 4.236789, 19.968864], [5.648802, 5.649043, 5.990694], [5.648802, 5.649043, 13.978286], [2.824698, 2.824543, 5.990694], [2.824698, 2.824543, 13.978286], [2.824698, 2.824543, 21.965878], [-0.0, -0.0, 0.0], [5.649, 5.649, 7.987592], [5.649, 5.649, 15.975184], [2.8245, 2.8245, 7.987592], [2.8245, 2.8245, 15.975184], [5.649, 5.649, 3.993796], [5.649, 5.649, 11.981388], [5.649, 5.649, 19.96898], [2.8245, 2.8245, 3.993796], [2.8245, 2.8245, 11.981388], [2.8245, 2.8245, 19.96898], [2.824537, 5.648991, 1.996898], [2.824537, 5.648991, 9.98449], [2.824537, 5.648991, 17.972082], [5.648963, 2.824491, 1.996898], [5.648963, 2.824491, 9.98449], [5.648963, 2.824491, 17.972082], [2.824463, 5.649009, 5.990694], [2.824463, 5.649009, 13.978286], [5.649037, 2.824509, 5.990694], [5.649037, 2.824509, 13.978286], [5.649037, 2.824509, 21.965878], [1.038823, 1.619595, 23.549387], [1.059457, 1.669806, 31.523886], [1.080091, 1.720017, 39.498385], [4.060218, 1.064423, 24.279815], [4.080852, 1.114634, 32.254314], [4.101486, 1.164845, 40.228813], [4.05506, 1.05187, 0.320312], [1.599098, 4.609683, 23.639191], [1.619732, 4.659894, 31.61369], [1.640366, 4.710105, 39.588189], [4.620493, 4.054511, 24.369619], [4.641127, 4.104722, 32.344118], [4.661761, 4.154933, 40.318617], [4.615335, 4.041958, 0.410116], [0.489581, 0.184351, 25.816274], [0.510215, 0.234562, 33.790773], [0.530849, 0.284773, 41.765272], [2.266448, 2.946914, 26.081901], [2.287082, 2.997125, 34.0564], [2.307716, 3.047336, 42.030899], [1.291162, 1.781903, 28.407717], [1.311796, 1.832114, 36.382216], [1.33243, 1.882325, 44.356715], [3.861103, 1.255474, 27.621422], [3.881737, 1.305685, 35.595921], [3.902371, 1.355896, 43.57042], [1.818847, 4.468843, 28.272083], [1.839481, 4.519054, 36.246582], [1.860115, 4.569265, 44.221081], [4.388788, 3.942414, 27.485788], [4.409422, 3.992625, 35.460287], [4.430056, 4.042836, 43.434786], [5.169735, 5.489755, 22.102732], [5.190369, 5.539966, 30.077231], [5.211003, 5.590177, 38.05173], [5.231637, 5.640388, 46.026229], [3.413502, 2.777403, 29.811604], [3.434136, 2.827614, 37.786103], [3.45477, 2.877825, 45.760602], [5.654158, 5.661553, 23.959503], [5.674792, 5.711764, 31.934002], [5.695426, 5.761975, 39.908501], [2.829658, 2.837053, 23.959503], [2.850292, 2.887264, 31.934002], [2.870926, 2.937475, 39.908501], [2.8245, 2.8245, 0.0], [5.664475, 5.686658, 27.946752], [5.685109, 5.736869, 35.921251], [5.705743, 5.78708, 43.89575], [2.839975, 2.862158, 27.946752], [2.860609, 2.912369, 35.921251], [2.881243, 2.96258, 43.89575], [2.869047, 5.470121, 25.967567], [2.889681, 5.520332, 33.942066], [2.910315, 5.570543, 41.916565], [5.605559, 2.659696, 25.927117], [5.626193, 2.709907, 33.901616], [5.646827, 2.760118, 41.876115], [2.79027, 0.203985, 21.951439], [2.810904, 0.254196, 29.925938], [2.831538, 0.304407, 37.900437], [2.852172, 0.354618, 45.874936], [0.074392, 3.06462, 29.966388], [0.095026, 3.114831, 37.940887], [0.11566, 3.165042, 45.915386]]}, "structure_after_relaxing_A": {"symbols": ["O", "O", "O", "O", "O", "O", "O", "O", "O", "O", "O", "O", "O", "O", "O", "O", "O", "O", "O", "O", "O", "O", "O", "O", "O", "O", "O", "O", "O", "O", "O", "O", "O", "Ti", "Ti", "Ti", "Ti", "Ti", "Ti", "Ti", "Ti", "Ti", "Ti", "Ti", "Ba", "Ba", "Ba", "Ba", "Ba", "Ba", "Ba", "Ba", "Ba", "Ba", "Ba", "O", "O", "O", "O", "O", "O", "O", "O", "O", "O", "O", "O", "O", "O", "O", "O", "O", "O", "O", "O", "O", "O", "O", "O", "O", "O", "O", "O", "O", "O", "O", "O", "O", "O", "O", "O", "O", "O", "O", "Al", "Al", "Al", "Lu", "Lu", "Lu", "Lu", "Lu", "Lu", "Lu", "Al", "Al", "Al", "La", "La", "La", "Bi", "Bi", "Bi", "La", "La", "La", "La", "Bi", "Bi", "Bi"], "cell": [[5.649, 0.0, 0.0], [0.0, 5.649, 0.0], [0.06706, 0.163186, 47.883]], "positions": [[1.151271, 1.719526, 47.520088], [1.412402, 1.412211, 7.987475], [1.356806, 1.378802, 15.97777], [4.236902, 1.412289, 7.987708], [4.182851, 1.419596, 15.991437], [1.647951, 4.756827, 47.567177], [1.412098, 4.236711, 7.987475], [1.360256, 4.239087, 15.967622], [4.236598, 4.236789, 7.987708], [4.18391, 4.198262, 15.989637], [5.69723, 5.656243, 1.981635], [5.649198, 5.648957, 9.98449], [5.653627, 5.603397, 17.974467], [2.730186, 2.821129, 2.12806], [2.824302, 2.824457, 9.98449], [2.764112, 2.799489, 17.967424], [1.366935, 1.360894, 4.053205], [1.412402, 1.412211, 11.981504], [1.404463, 1.291295, 20.070253], [4.195469, 1.424251, 4.013618], [4.236902, 1.412289, 11.981272], [4.210349, 1.374677, 19.905748], [1.338053, 4.242386, 4.050805], [1.412098, 4.236711, 11.981504], [1.391306, 4.223355, 20.083249], [4.1835, 4.220811, 4.009963], [4.236598, 4.236789, 11.981272], [4.156401, 4.211351, 19.970943], [5.623403, 5.643942, 6.009225], [5.648802, 5.649043, 13.978286], [2.810791, 2.821599, 6.028025], [2.824698, 2.824543, 13.978286], [2.929862, 2.651774, 21.847942], [-0.066546, 0.042016, -0.009357], [5.649, 5.649, 7.987592], [5.753045, 5.632823, 15.995385], [2.8245, 2.8245, 7.987592], [2.922623, 2.811955, 15.975147], [5.746591, 5.633658, 4.039519], [5.649, 5.649, 11.981388], [5.713069, 5.62554, 20.02655], [2.916095, 2.810955, 4.024546], [2.8245, 2.8245, 11.981388], [2.9337, 2.807813, 19.962378], [2.829351, 5.627319, 2.071154], [2.824537, 5.648991, 9.98449], [2.850026, 5.626846, 17.965056], [5.652889, 2.797589, 2.075258], [5.648963, 2.824491, 9.98449], [5.687091, 2.799166, 17.978089], [2.839886, 5.643135, 6.02763], [2.824463, 5.649009, 13.978286], [5.661208, 2.818013, 6.02914], [5.649037, 2.824509, 13.978286], [5.698443, 2.794757, 22.000654], [1.24224, 1.360684, 23.887432], [1.059457, 1.669806, 31.523886], [1.095459, 1.713305, 39.466534], [4.131633, 0.971858, 24.084406], [4.080852, 1.114634, 32.254314], [4.108293, 1.178384, 40.203174], [4.021589, 1.063396, 0.019318], [1.625493, 4.489528, 23.61421], [1.619732, 4.659894, 31.61369], [1.632502, 4.698368, 39.552145], [4.58672, 4.056439, 24.224835], [4.641127, 4.104722, 32.344118], [4.652024, 4.167831, 40.304429], [4.625613, 3.977349, 0.021269], [0.421943, -0.304486, 25.86717], [0.510215, 0.234562, 33.790773], [0.546723, 0.26074, 41.692707], [2.379081, 3.0573, 26.120512], [2.287082, 2.997125, 34.0564], [2.326392, 3.08338, 41.991269], [1.30303, 1.827463, 28.38501], [1.311796, 1.832114, 36.382216], [1.389114, 1.862685, 44.267618], [3.814658, 1.264236, 27.625254], [3.881737, 1.305685, 35.595921], [3.93116, 1.39658, 43.521293], [1.760881, 4.486279, 28.319878], [1.839481, 4.519054, 36.246582], [1.870243, 4.605629, 44.137311], [4.377101, 4.011821, 27.575472], [4.409422, 3.992625, 35.460287], [4.463956, 4.058426, 43.417411], [5.410872, 5.59887, 21.928044], [5.188632, 5.53618, 30.080437], [5.211003, 5.590177, 38.05173], [5.277388, 5.602674, 45.877922], [3.414392, 2.80449, 29.82034], [3.434136, 2.827614, 37.786103], [3.405779, 2.948215, 45.685435], [5.730006, 5.599403, 23.947133], [5.674792, 5.711764, 31.934002], [5.699123, 5.77635, 39.876879], [2.835171, 2.735161, 24.024971], [2.850292, 2.887264, 31.934002], [2.866398, 2.940507, 39.885436], [2.795596, 2.869038, -0.058819], [5.643311, 5.832628, 27.979612], [5.685109, 5.736869, 35.921251], [5.73969, 5.862971, 43.779904], [2.850604, 2.903881, 27.976001], [2.860609, 2.912369, 35.921251], [2.848133, 2.982624, 43.833652], [2.87201, 5.533457, 25.901108], [2.889681, 5.520332, 33.942066], [2.913762, 5.594133, 41.87861], [5.691242, 3.13424, 25.988083], [5.626193, 2.709907, 33.901616], [5.636701, 2.833707, 41.858226], [2.863438, 0.035747, 21.966785], [2.794304, 0.275262, 29.921571], [2.831538, 0.304407, 37.900437], [2.814133, 0.394102, 45.786991], [0.08131, 3.162219, 29.982772], [0.095026, 3.114831, 37.940887], [-0.058176, 3.318128, 45.883664]]}}, "run_times": ["r²SCAN relaxation of a strained layer in the DFT code, 4 runs (20 atoms): 22 to 134 s each on 16 vCPUs (AMD EPYC, Intel Xeon).", "r²SCAN bands and permittivity of a strained layer in the DFT code, 2 runs (20 atoms): 106 to 238 s each on 16 vCPUs (Intel Xeon).", "r²SCAN, HSE06, dielectric-dependent hybrid and spin–orbit levels of a strained layer in the DFT code, 2 runs (20 atoms): 122 to 254 s each on 16 vCPUs (AMD EPYC, Intel Xeon).", "r²SCAN relaxation of the superlattice (120 atoms): 770 s on 16 vCPUs (Intel Xeon)."]}